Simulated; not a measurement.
{"formula": "K2Hg3Ge2S8", "space_group": "C2", "property": "orbital make-up of the electronic states", "method": {"name": "r²SCAN+rVV10, with Löwdin's projections of the states", "program": "our DFT code", "known_error": "In our tests on 61 crystals, our DFT code and VASP agreed within 0.05 eV on a centre and 1 point on a share nine times in ten, but another choice of orbitals often changes a share by 10 to 60% of itself, and typically moves a centre by 0.1 eV, or by 0.3 for an early metal's d and 0.7 for a metal's p."}, "notes": ["Our DFT code projects the states on free atoms' orbitals, made orthogonal by Löwdin's method, and our own script averages over energy, so counts and shares are approximate.", "A shell's centre is the mean energy of the middle 80% of its filled states, over all its element's atoms, and its marks are the means around their 10% and 90% points. Its count includes its share of the bonds, so a formally empty shell has one too.", "Energies are from the valence-band top, and states are counted down to −17 eV. A shell may have gaps between its marks, so its centre is a mean and needn't be a level. Weight in a distant band can pull a mark far out, and the centre too.", "The shares of the highest filled and the lowest empty state are means over any states that are degenerate with them. Those within 0.3 eV can differ, since a flatter band nearby can outweigh that state.", "These states are calculated without spin–orbit coupling, which would split Hg 5d.", "The remaining notes are on the crystal's structure and ground state.", "The gap in r²SCAN+rVV10 is typically 20 to 30% too narrow, by our tests."], "caution": "Some of these results are doubtful; see the notes after them.", "values": {"filled_shells": {"K 3p": {"electrons_per_atom": 6.0, "centre_eV": -13.02, "lower_mark_eV": -13.2, "upper_mark_eV": -12.6}, "Hg 5d": {"electrons_per_atom": 9.9, "centre_eV": -6.61, "lower_mark_eV": -7.3, "upper_mark_eV": -5.5}, "Ge 4s": {"electrons_per_atom": 1.2, "centre_eV": -10.36, "lower_mark_eV": -14.3, "upper_mark_eV": -6.2}, "Ge 4p": {"electrons_per_atom": 2.2, "centre_eV": null, "lower_mark_eV": null, "upper_mark_eV": -2.8}, "S 3p": {"electrons_per_atom": 4.8, "centre_eV": -2.41, "lower_mark_eV": -5.9, "upper_mark_eV": -0.8}}, "shares_within_0.3_eV_of_the_valence_band_top_percent": {"S 3p": 85, "Hg 5d": 9, "Ge 4p": 2, "the rest": 5}, "shares_within_0.3_eV_of_the_conduction_band_bottom_percent": {"S 3p": 35, "Hg 5d": 4, "Ge 4s": 2, "Ge 4p": 2, "the rest": 55}, "shares_of_the_highest_filled_state_percent": {"S 3p": 83, "Hg 5d": 9, "Ge 4p": 1, "the rest": 6}, "shares_of_the_lowest_empty_state_percent": {"S 3p": 33, "Hg 5d": 5, "Ge 4s": 3, "Ge 4p": 2, "the rest": 57}}, "structure": {"cell": {"a": 9.722, "b": 8.187, "c": 9.668, "beta": 93.86}, "sites": [["K", "4c", 0.2244, 0, 0.737], ["Hg", "2a", 0, 0.324, 0], ["Hg", "2a", 0, 0.8099, 0], ["Hg", "2b", 0, 0.6384, 0.5], ["Ge", "4c", 0.235, 0.4973, 0.7664], ["S", "4c", 0.0411, 0.3506, 0.7548], ["S", "4c", 0.0761, 0.8428, 0.2424], ["S", "4c", 0.2374, 0.6429, 0.5698], ["S", "4c", 0.2503, 0.1453, 0.0466]], "relaxed_in": "r²SCAN+rVV10", "starting_structure": "a measured one from the Crystallography Open Database"}, "ground_state": {"method": "r²SCAN+rVV10", "program": "our DFT code", "energy_above_hull_meV_per_atom": 0, "magnetic_order": "none"}, "notes_on_the_results": {"notes": ["Part of Ge 4p lies far down, among the s bands, which pull its lower mark down to −12.9 eV, and can pull its centre too, which comes out at −6.61 eV, so neither is given as a value.", "The highest energy at which K 3p holds most of the states is −12.86 eV, with no empty range between that and the next filled states.", "The rest of the states lies in shells that aren't named, such as most elements' outer s, or in no orbital, as between the atoms. At the conduction-band bottom it is so large that the named shells are a poor description. Most metals' empty p shells aren't projected on, so their neighbours' counts and shares take in part of that weight."]}, "run_times": {"this_property": ["Our DFT code, r²SCAN+rVV10 single point with density of states (15 atoms, 48 k-points, 486-point k-mesh for the density of states): 59 s on 16 vCPUs (AMD EPYC)."]}}